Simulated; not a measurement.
{"formula": "Hf3Tc2In", "space_group": "P4/mmm", "property": "orbital make-up of the electronic states", "method": {"name": "r²SCAN, with Löwdin's projections of the states", "program": "our DFT code", "known_error": "In our tests on 61 crystals, our DFT code and VASP agreed within 0.05 eV on a centre and 1 point on a share nine times in ten, but another choice of orbitals often changes a share by 10 to 60% of itself, and typically moves a centre by 0.1 eV, or by 0.3 for an early metal's d and 0.7 for a metal's p."}, "notes": ["Our DFT code projects the states on free atoms' orbitals, made orthogonal by Löwdin's method, and our own script averages over energy, so counts and shares are approximate.", "A shell's centre is the mean energy of the middle 80% of its filled states, over all its element's atoms, and its marks are the means around their 10% and 90% points. Its count includes its share of the bonds, so a formally empty shell has one too.", "Energies are from the Fermi level, and states are counted down to −12 eV, or −17 for Hf 5d, In 5s and In 5p. A shell may have gaps between its marks, so its centre is a mean and needn't be a level. Weight in a distant band can pull a mark far out, and the centre too.", "Densities of states are of both spins, and are converged to about 5%, except beside narrow peaks and in dips. Those at the Fermi level are averaged over about 0.1 eV, so beside a steep edge they take in its tail.", "The rest of the states lies in shells that aren't named, such as most elements' outer s, or in no orbital, as between the atoms. Most metals' empty p shells aren't projected on, so their neighbours' counts and shares take in part of that weight.", "These states are calculated without spin–orbit coupling, which would split Hf 5d and In 5p."], "values": {"filled_shells": {"Hf 5d": {"electrons_per_atom": 3.0, "centre_eV": -2.26, "lower_mark_eV": -4.3, "upper_mark_eV": -0.7}, "Tc 4d": {"electrons_per_atom": 6.2, "centre_eV": -2.0, "lower_mark_eV": -3.6, "upper_mark_eV": -0.8}, "In 5s": {"electrons_per_atom": 1.1, "centre_eV": -6.39, "lower_mark_eV": -8.7, "upper_mark_eV": -2.9}, "In 5p": {"electrons_per_atom": 2.4, "centre_eV": -2.95, "lower_mark_eV": -6.7, "upper_mark_eV": -0.8}}, "states_at_the_fermi_level_per_eV_per_atom": 0.45, "mean_states_per_eV_per_atom_in_ranges_from_the_fermi_level": {"−1.5 to 0 eV": 0.92, "−0.3 to 0 eV": 0.37, "0 to 0.3 eV": 0.49, "0 to 1.5 eV": 0.42}, "shares_at_the_fermi_level_percent": {"Hf 5d": 55, "Tc 4d": 23, "In 5p": 9, "the rest": 12}, "states_at_the_fermi_level_per_eV_per_atom_of_its_element": {"Hf 5d": 0.49, "Tc 4d": 0.32, "In 5s": 0.011, "In 5p": 0.25}}, "structure": {"cell": {"a": 3.334, "c": 10.122}, "sites": [["Hf", "1a", 0, 0, 0], ["Hf", "2g", 0, 0, 0.3064], ["Tc", "2h", 0.5, 0.5, 0.1646], ["In", "1d", 0.5, 0.5, 0.5]], "relaxed_in": "r²SCAN", "starting_structure": "a calculated one from the Open Quantum Materials Database"}, "ground_state": {"method": "r²SCAN", "program": "our DFT code", "energy_above_hull_meV_per_atom": 0, "magnetic_order": "none"}, "notes_on_the_results": {"notes": ["Within 1.5 eV of the Fermi level the density of states, per eV and atom and averaged over about 0.1 eV, is highest (1.37) at −1.35 eV. Within 1.5 eV of the Fermi level it is lowest (0.10) at +0.45 eV."]}, "run_times": {"this_property": ["Our DFT code, r²SCAN single point with density of states (6 atoms, 484 k-points, 2,800-point k-mesh for the density of states): 33 s on 4 vCPUs (AMD EPYC)."]}}